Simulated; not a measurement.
{"material": "amorphous Hf₄₈Si₃₅Al₁₇ oxide", "family": "amorphous high-κ oxides", "design": {"base": "Hf", "second": "Al", "second_percent": 17, "third": "Si", "third_percent": 35, "fourth": null, "fourth_percent": 0, "nitrogen": 0}, "nominal_atomic_percent": {"Al": 5.83, "Hf": 16.47, "O": 65.69, "Si": 12.01}, "method": "One cell of this glass, which learned potentials quenched from the melt and DFT then relaxed. One cell's values scatter about the glass's. Springs kept the hot anions from pairing. So fast a quench leaves more disorder than a real glass has, and the composition may really crystallise or unmix. VASP then calculated the cells in r²SCAN+rVV10 at one k-point, without spin. A cell counts as relaxed if no force is over 0.15 eV/Å. A learned potential proposes how the ions follow a strain or a field, and directions in which it slides are pinned. That can leave one cell's modulus a fifth too high. The moduli are Voigt's averages, an upper bound. Neighbours are counted within 1.32 times the cation's usual distance to its three nearest anions, and their means are over the cations. The mean bond length averages each kind of bond's median. The formation energy is from the elements' crystals and molecules, whose runs had their own cutoff and k-meshes, with no correction. The electrons' responses are plain r²SCAN's. The spectrum is of independent electrons on a finer mesh, with the empty bands raised by HSE06's shift. Tauc's line is fitted where α is 30,000 to 200,000 per cm, and no gap is given where it ends well below the cells' lowest transitions. The index is at 633 nm, from ε∞ in a finite field, with that spectrum's dispersion.", "check_against_measurements": {"summary": "Against measurements on dense films and bulk glasses of oxides and oxynitrides, this method's mean error, and its root-mean-square error in a change, were: density 1% low and 5% (45 cases); Young's modulus 18% low and 21% (29 cases); index 1% high and 3% (34 cases); dielectric constant κ 3% low and 37% (76 cases); Tauc gap 13% low and 23% (31 cases, and 1 with no value). Over amorphous materials of all sorts, they were 1% high and 2% for 50 bond lengths, and 1% high and 13% for 53 coordination numbers. No formation energy or thermal conductivity was compared.", "properties": {"density": {"bar": "met", "least_change_taken_as_resolved": "12%"}, "Young's modulus": {"bar": "missed, with an error in a change of 21% (23% among films), against a bar of 11% and 64% for predicting no change", "least_change_taken_as_resolved": "26%"}, "refractive index": {"bar": "missed, with an error in a change of 4.1% among films, against a bar of 3.5% and 19% for predicting no change", "least_change_taken_as_resolved": "7%"}, "dielectric constant κ": {"bar": "missed, with an error in a change of 37% (45% among films), against a bar of 15% and 90% for predicting no change", "least_change_taken_as_resolved": "57%"}, "Tauc gap": {"bar": "missed, with an error in a change of 23%, against a bar of 9% and 39% for predicting no change", "least_change_taken_as_resolved": "26%"}, "mean bond length": {"bar": "missed, with an error in a change of 2.7% among films, against a bar of 2% and 22% for predicting no change", "least_change_taken_as_resolved": "4%"}, "mean coordination number": {"bar": "missed, with an error in a change of 13% (15% among films), against a bar of 10% and 69% for predicting no change", "least_change_taken_as_resolved": "17%"}}}, "atoms_in_the_cell": {"Al": 6, "Hf": 16, "O": 65, "Si": 12}, "density_g_per_cm3": 5.908, "youngs_modulus_gpa": 121.804, "mean_coordination": 5.294, "mean_bond_length_angstrom": 1.947, "formation_energy_ev_per_atom": -3.352, "bulk_modulus_gpa": 100.676, "shear_modulus_gpa": 46.907, "failures": [], "structure_from_the_learned_potential": {"cubic_cell_side_angstrom": 10.754, "positions_angstrom": {"Al": [[8.941, 6.814, 9.092], [2.676, 9.349, 9.761], [3.376, 0.999, 7.87], [3.319, 4.802, 4.53], [6.805, 7.89, 7.252], [3.415, 6.856, 8.648]], "Hf": [[8.377, 4.681, 6.886], [10.564, 3.389, 1.352], [5.177, 4.041, 1.587], [4.205, 1.019, 10.71], [9.708, 0.034, 5.613], [4.36, 1.686, 3.693], [6.062, 2.201, 7.132], [9.816, 7.455, 6.02], [0.509, 5.357, 4.123], [7.005, 9.537, 4.268], [0.27, 2.047, 7.751], [8.179, 0.783, 9.151], [2.827, 3.881, 9.703], [9.184, 0.466, 2.346], [7.504, 2.843, 4.11], [0.902, 5.122, 7.186]], "O": [[4.273, 3.004, 0.058], [10.108, 3.795, 7.762], [6.605, 4.374, 0.242], [6.276, 4.373, 7.195], [0.183, 1.872, 5.714], [4.103, 1.113, 1.888], [5.655, 5.698, 2.574], [7.529, 4.875, 4.142], [3.133, 9.257, 5.885], [10.69, 5.407, 2.025], [8.451, 10.484, 0.337], [6.224, 0.565, 10.508], [1.782, 0.295, 7.388], [9.876, 5.043, 5.536], [10.753, 0.504, 3.755], [7.554, 2.691, 9.031], [7.983, 2.865, 6.149], [2.453, 1.457, 4.328], [5.05, 10.354, 4.26], [3.876, 7.838, 10.033], [2.178, 1.558, 10.108], [4.21, 5.156, 8.628], [4.435, 0.651, 6.51], [3.531, 9.805, 0.609], [6.867, 0.524, 7.776], [8.056, 5.246, 8.955], [1.953, 5.809, 8.722], [10.025, 6.484, 10.374], [7.888, 8.146, 8.631], [8.175, 0.662, 4.435], [2.293, 8.449, 8.164], [1.877, 3.234, 7.948], [8.558, 9.121, 5.717], [8.141, 6.708, 2.25], [3.899, 3.645, 3.384], [5.239, 7.02, 7.6], [10.352, 1.33, 9.551], [4.378, 2.355, 8.357], [1.083, 9.952, 10.248], [10.038, 7.145, 4.009], [3.793, 10.527, 9.035], [1.72, 6.915, 0.852], [1.0, 6.67, 5.792], [9.423, 0.645, 7.453], [0.569, 3.219, 3.378], [0.136, 1.203, 1.216], [6.138, 2.628, 2.673], [4.269, 5.348, 5.854], [5.771, 2.279, 5.138], [3.552, 5.185, 0.845], [6.689, 7.618, 4.051], [1.81, 4.365, 5.38], [8.89, 2.387, 2.583], [5.95, 9.151, 6.213], [0.361, 9.237, 6.258], [9.107, 3.647, 0.11], [8.805, 9.252, 3.119], [7.842, 6.654, 6.418], [3.996, 7.588, 1.927], [6.05, 8.836, 0.694], [10.086, 6.484, 7.755], [2.472, 5.913, 3.292], [1.214, 3.858, 0.114], [10.355, 8.034, 1.594], [6.975, 10.657, 2.355]], "Si": [[4.591, 9.969, 5.784], [9.267, 7.764, 2.723], [7.799, 4.017, 10.027], [0.801, 0.747, 10.523], [6.971, 6.186, 3.308], [0.135, 6.658, 0.912], [2.948, 6.355, 1.761], [5.05, 5.408, 7.244], [6.862, 10.254, 0.803], [4.458, 8.491, 0.692], [1.862, 9.436, 6.902], [0.917, 1.845, 4.231]]}}, "structure_relaxed_by_dft": {"cubic_cell_side_angstrom": 10.729, "positions_angstrom": {"Al": [[8.914, 6.81, 9.069], [2.672, 9.311, 9.739], [3.348, 1.002, 7.851], [3.319, 4.8, 4.503], [6.794, 7.9, 7.23], [3.408, 6.843, 8.618]], "Hf": [[8.364, 4.663, 6.87], [10.543, 3.389, 1.356], [5.154, 4.02, 1.582], [4.205, 1.012, 10.648], [9.679, 0.039, 5.602], [4.353, 1.67, 3.674], [6.05, 2.192, 7.115], [9.785, 7.445, 6.014], [0.511, 5.353, 4.117], [6.984, 9.531, 4.271], [0.273, 2.033, 7.759], [8.161, 0.756, 9.129], [2.832, 3.871, 9.667], [9.173, 0.465, 2.345], [7.489, 2.835, 4.103], [0.899, 5.1, 7.173]], "O": [[4.248, 2.993, 0.068], [10.084, 3.776, 7.758], [6.579, 4.359, 0.232], [6.264, 4.357, 7.173], [0.179, 1.875, 5.722], [4.114, 1.107, 1.862], [5.628, 5.679, 2.575], [7.518, 4.872, 4.142], [3.108, 9.233, 5.859], [10.663, 5.403, 2.021], [8.453, 10.449, 0.345], [6.226, 0.556, 10.475], [1.761, 0.283, 7.379], [9.865, 5.021, 5.536], [0.001, 0.507, 3.761], [7.539, 2.674, 9.003], [7.969, 2.843, 6.136], [2.454, 1.461, 4.337], [5.023, 10.335, 4.24], [3.868, 7.81, 10.01], [2.164, 1.539, 10.045], [4.198, 5.142, 8.581], [4.407, 0.661, 6.489], [3.54, 9.788, 0.598], [6.849, 0.506, 7.74], [8.036, 5.239, 8.932], [1.948, 5.797, 8.714], [9.99, 6.492, 10.355], [7.884, 8.162, 8.605], [8.146, 0.671, 4.425], [2.281, 8.412, 8.141], [1.887, 3.22, 7.906], [8.515, 9.109, 5.725], [8.11, 6.704, 2.233], [3.874, 3.629, 3.356], [5.232, 7.018, 7.583], [10.306, 1.303, 9.549], [4.367, 2.332, 8.378], [1.082, 9.907, 10.233], [9.991, 7.116, 4.01], [3.785, 10.481, 8.989], [1.717, 6.913, 0.843], [0.996, 6.659, 5.783], [9.402, 0.65, 7.441], [0.562, 3.218, 3.385], [0.156, 1.197, 1.229], [6.129, 2.615, 2.666], [4.292, 5.356, 5.804], [5.754, 2.278, 5.122], [3.555, 5.189, 0.824], [6.672, 7.608, 4.047], [1.825, 4.363, 5.373], [8.879, 2.389, 2.572], [5.92, 9.14, 6.197], [0.345, 9.212, 6.242], [9.09, 3.632, 0.105], [8.793, 9.245, 3.144], [7.819, 6.646, 6.416], [3.988, 7.586, 1.934], [6.057, 8.803, 0.681], [10.064, 6.464, 7.744], [2.463, 5.899, 3.275], [1.217, 3.829, 0.111], [10.338, 8.033, 1.608], [6.96, 10.633, 2.354]], "Si": [[4.561, 9.952, 5.764], [9.236, 7.756, 2.723], [7.779, 4.005, 9.997], [0.794, 0.728, 10.507], [6.947, 6.176, 3.302], [0.134, 6.658, 0.911], [2.945, 6.35, 1.751], [5.051, 5.408, 7.207], [6.862, 10.222, 0.803], [4.462, 8.468, 0.688], [1.844, 9.403, 6.885], [0.916, 1.849, 4.243]]}}, "run_times": ["melt and quench on the learned potential PET-MAD-S 1.6 (with VASP's single points, to correct its pressure), 6 runs (99 to 102 atoms): 3,233 to 9,549 s each on 4 vCPUs (AMD EPYC, Intel Xeon).", "r²SCAN+rVV10 relaxation in VASP, 6 runs (99 to 102 atoms): 239 to 411 s each on 16 vCPUs (AMD EPYC, Intel Xeon).", "r²SCAN response to a field in VASP, 4 runs (99 to 102 atoms): 701 to 1,880 s each on 16 vCPUs (AMD EPYC, Intel Xeon).", "r²SCAN+rVV10 force constants in VASP, 4 runs (99 to 102 atoms): 400 to 926 s each on 16 vCPUs (AMD EPYC).", "r²SCAN+rVV10 elastic constants in VASP, 6 runs (99 to 102 atoms): 681 to 2,425 s each on 16 vCPUs (AMD EPYC, Intel Xeon).", "HSE06 levels in VASP, 4 runs (99 to 102 atoms): 122 to 245 s each on 16 vCPUs (AMD EPYC, Intel Xeon).", "r²SCAN optical spectrum in VASP, 4 runs (99 to 102 atoms): 461 to 702 s each on 16 vCPUs (AMD EPYC, Intel Xeon)."]}